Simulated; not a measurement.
{"formula": "SrCaCu2As2", "space_group": "P-3m1", "property": "surface energy and band edges", "of": {"face": "(1 0 -1 2)", "termination": "As, with Cu at 0.15 Å beneath it as cut"}, "method": {"name": "r²SCAN on a slab, with HSE06 for the band edges that are marked so", "program": "dft", "known_error": "In our tests on ten faces, ionisation energies were on average 0.4 eV off in HSE06 and 0.8 in r²SCAN, and up to 1.1 and 1.7 too low (MgO), and seven faces' affinities 0.3 and 0.4 eV off on average, and up to 0.9 and 1.2; the surface energy is untested."}, "notes": ["The cut breaks 8.7 Ca–As (3.12 Å), 4.3 Cu–As (2.43 Å) and 4.3 Sr–As (3.24 Å) bonds per nm², besides 4.3 Ca–Cu (3.10 Å) contacts, for the two new faces together.", "The slab is bare and stoichiometric. A learned potential (PET-OMat) chose its cut and starting positions, from which r²SCAN relaxed it, with its middle held. A reconstruction may have been missed."], "caution": "Some of these results are doubtful; see the notes after them.", "values": {"surface_energy_J_per_m2": 0.87, "ionisation_energy_eV": 3.05, "electron_affinity_eV": 2.92, "ionisation_energy_hse06_eV": 3.24, "electron_affinity_hse06_eV": 2.74, "gap_at_face_eV": 0.12, "tensile_surface_stress_averaged_over_directions_N_per_m": 0.1, "outer_atoms_move_out_from_slab_middle_A": {"As": -0.1}}, "structure": {"cell": {"a": 4.203, "c": 8.244}, "sites": [["Sr", "1a", 0, 0, 0], ["Ca", "1b", 0, 0, 0.5], ["Cu", "2d", "1/3", "2/3", 0.2657], ["As", "2d", "1/3", "2/3", 0.7387]], "relaxed_in": "r²SCAN", "starting_structure": "a calculated one from the Open Quantum Materials Database", "slab": {"atoms": 42, "thickness_A": 19.1, "surface_cell": {"a": 4.2, "b": 11.0, "gamma": 90.0}}}, "ground_state": {"method": "r²SCAN", "program": "dft", "energy_above_hull_meV_per_atom": 0, "magnetic_order": "none"}, "notes_on_the_results": {"notes": ["Those differ slightly, which adds to the error of any difference between the runs, and can by itself fail a check.", "The remaining notes are on the crystal's structure and ground state.", "In r²SCAN, a gap as narrow as this crystal's is often half the real one, or less."]}, "run_times": {"this_property": ["The learned potential PET-OMat, first guess at the structure, which DFT may not use (6 atoms): 11 s on 4 vCPUs (AMD EPYC).", "The learned potential PET-OMat, screening and relaxations of candidate slabs, 3 runs (at most 128 atoms): from 26 s (1 face) to 2.9 min (13 faces) on 16 vCPUs (AMD EPYC), summing to 4.1 min.", "r²SCAN relaxation in a fixed cell, 10 runs (cell with vacuum): from 20 s (24 atoms, 45 k-points, 5 steps) to 3.0 min (84 atoms, 9 k-points, 4 steps) on 16 vCPUs, summing to 12 min.", "r²SCAN single point, 8 runs: from 24 s (42 atoms, 21 k-points, cell with vacuum) to 4.0 min (42 atoms, 78 k-points, cell with vacuum) on 16 vCPUs, summing to 12 min.", "r²SCAN single point, 5 runs: from 20 s (6 atoms, 308 k-points) to 99 s (6 atoms, 1,560 k-points) on 4 vCPUs (Intel Xeon), summing to 4.3 min.", "r²SCAN single point with band energies, 2 runs (cell with vacuum): 91 s (42 atoms, 21 k-points, bands at 21 k-points) and 6.8 min (84 atoms, 16 k-points, bands at 17 k-points) on 16 vCPUs (Intel Xeon).", "r²SCAN single point with band energies (6 atoms, 196 k-points, bands at 1 k-point): 7 s on 4 vCPUs (Intel Xeon).", "HSE06 single point with band energies (6 atoms, 196 k-points, bands at 1 k-point): 31 s on 16 vCPUs (Intel Xeon).", "HSE06 single point, 2 runs (cell with vacuum): 3.3 min (30 atoms, 8 k-points) and 4.2 min (60 atoms, 4 k-points) on 16 vCPUs (Intel Xeon).", "r²SCAN single point, 4 runs (104 k-points, cell with vacuum): from 2.0 min (24 atoms) to 4.2 min (36 atoms) on 16 vCPUs (Intel Xeon), summing to 12 min.", "r²SCAN single point, 2 runs (24 atoms, 15 k-points, cell with vacuum): 57 s each on 4 vCPUs (Intel Xeon).", "HSE06 single point, 2 runs (24 atoms, 15 k-points, cell with vacuum): 9.1 to 13 min each on 16 vCPUs (Intel Xeon).", "Together these used 21 vCPU-hours.", "These runs were for 5 cuts of its faces together."]}}